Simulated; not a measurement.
{"formula": "IrBrCl6", "space_group": "C2/c", "property": "Mössbauer parameters", "of": {"nucleus": "193Ir"}, "method": {"name": "r²SCAN+rVV10", "program": "dft", "known_error": "These runs use the DFT code's usual PAW data, as the ground state did."}, "notes": ["The hyperfine field rests on the calculated magnetic order, leaves out its orbital and dipolar parts, which can be as large, and isn't given as a value. It has hardly been tested at this nucleus, and may be several times off.", "Spin–orbit coupling is left out, which can move the gradients at and beside Ir. In our tests it moved some heavy elements' by next to nothing, and Bi's in Bi₂Se₃ by over half.", "The gradients are those of the magnetic state, whose order, uneven filling of the orbitals or slight distortion can give a site a gradient or an asymmetry that the structure's symmetry forbids.", "The gradient at Ir depends on how its open d shell is filled, which spin–orbit coupling, left out here, can change. In our tests on four salts of Fe with nearly degenerate d orbitals, the splittings were mostly 1.6 to 3 times too large.", "Where the asymmetry is near 1, the signs and Vzz's axis say little.", "The remaining notes are on the crystal's structure and ground state.", "Without a U, the gap in r²SCAN+rVV10 of a compound with moments on an open d shell can be several times too narrow.", "The magnetic orders were compared without spin–orbit coupling, which is strong on Ir, and can change which is lowest.", "r²SCAN+rVV10 can choose the wrong magnetic order, or give one to a crystal that really has none."], "caution": "The crystal's structure or ground state is in some doubt; see the notes after the results.", "values": {"sites": {"Ir": {"isomer_shift_mm_per_s": -0.42, "quadrupole_splitting_mm_per_s": -2.66, "Vzz_1e21_V_per_m2": -15.4, "asymmetry": 0.87, "Vzz_axis": "at 54° to its shortest bond (to Cl)", "contact_hyperfine_field_T": null}}}, "structure": {"cell": {"a": 10.433, "b": 6.563, "c": 12.707, "beta": 110.27}, "sites": [["Ir", "4c", 0.25, 0.25, 0], ["Br", "4e", 0, 0.4576, 0.25], ["Cl", "8f", 0.0292, 0.2503, -0.0065], ["Cl", "8f", 0.187, 0.0678, 0.8355], ["Cl", "8f", 0.2145, 0.5549, 0.9007]], "relaxed_in": "r²SCAN+rVV10", "starting_structure": "a calculated one from the Alexandria database"}, "ground_state": {"method": "r²SCAN+rVV10", "program": "dft", "energy_above_hull_meV_per_atom": 26, "magnetic_order": "antiferromagnetic"}, "notes_on_the_results": {"notes": ["The parameters are for atoms at rest. Velocities are for the γ ray of 73 keV. The splitting has the sign of eQVzz, for the ground level's tabulated quadrupole moment Q of +751 mb (Stone, IAEA, INDC(NDS)-0833, 2021).", "At Ir the calculation gives a contact hyperfine field of size 35.3 T.", "By Löwdin's projections in the DFT code, Ir's d orbitals hold 7.28 electrons, and dxy + dx²−y² − (dxz + dyz)/2 − dz² is −0.10, with z along the axis of Vzz. These counts move charge from anions to cations, so they compare only between sites with like neighbours, and to about 0.03 electron. A positive imbalance makes Vzz more positive, but uneven p orbitals, which aren't counted, often outweigh it.", "The isomer shift is against Ir metal, from the density at the nucleus by a straight line that is fitted to the measured shifts of 7 sites. So few sites make the known error itself unsure, and five of them are complex ions, which we calculated in salts of our own choice.", "The remaining notes are on the crystal's structure and ground state.", "The crystal's relaxation moved far from the starting structure.", "We don't give the band gap with spin–orbit coupling, which is in doubt."]}, "run_times": {"this_property": ["r²SCAN+rVV10 single point with electric field gradients (32 atoms, 120 k-points, spin-polarised): 96 s on 16 vCPUs (Intel Xeon).", "r²SCAN+rVV10 single point (32 atoms, 120 k-points, spin-polarised): 8.7 min on 16 vCPUs (Intel Xeon).", "Together these used 2.7 vCPU-hours."]}}